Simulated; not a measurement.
{"formula": "Ca2AlF7", "space_group": "Pnma", "property": "band gap", "method": {"name": "HSE06, without phonons or spin–orbit coupling, but for the values that name the coupling", "program": "dft"}, "values": {"band_gap_eV": 9.6, "gap_type": "direct", "valence_top_at": "Γ", "conduction_bottom_at": "Γ", "least_direct_gap_eV": 9.6, "band_gap_with_spin_orbit_eV": 9.6}, "structure": {"cell": {"a": 7.677, "b": 6.987, "c": 9.525}, "sites": [["Ca", "4c", 0.1161, 0.25, 0.2415], ["Ca", "4c", 0.3044, 0.25, 0.8936], ["Al", "4c", 0.3118, 0.25, 0.5564], ["F", "4c", 0.0331, 0.25, 0.0088], ["F", "4c", 0.0967, 0.25, 0.6263], ["F", "4c", 0.374, 0.25, 0.1281], ["F", "8d", 0.1294, 0.5712, 0.1853], ["F", "8d", 0.2485, 0.5736, 0.9246]], "relaxed_in": "r²SCAN", "starting_structure": "a measured one from the Crystallography Open Database"}, "ground_state": {"method": "r²SCAN", "program": "dft", "energy_above_hull_meV_per_atom": 1, "band_gap_eV": 8.17, "magnetic_order": "none"}, "notes_on_the_results": {"notes": ["Spin–orbit coupling doesn't change the gap in r²SCAN on this structure, and so is taken not to change HSE06's."], "on_the_method": {"known_error": "In our tests on 19 halides to which it gave over 6 eV, HSE06 was 2 eV narrower than the measured gap on average."}}, "run_times": {"this_property": ["HSE06 single point (40 atoms, 12 k-points): 18 s on 16 vCPUs (AMD EPYC).", "r²SCAN+SOC single point with band energies (40 atoms, 24 k-points, with a search for the band edges over many further k-points): 32 s on 16 vCPUs (AMD EPYC).", "Together these used 13 vCPU-minutes.", "Of these, the runs added for a study of the band edges with spin–orbit coupling (methods run: r²SCAN+SOC) used 8.5 vCPU-minutes.", "A calculation may also rest on runs that weren't added for it."]}}